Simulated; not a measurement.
{"step": "CH2CH* → CH2* + CH*", "face": "β-Mo₂N(001)", "about": "Part of a network of reactions for the thermal atomic layer deposition of Mo2N on itself. The slab was cut from the crystal at rev-vdW-DF2's lattice (a = 4.244, c = 7.987 Å), and is 10.3 Å thick, with its lowest 67% of atoms held and Mo and N outermost. In rev-vdW-DF2 it had the lowest surface energy of 12 endings with the film's own formula, of 8 low-index faces that aren't polar, each in its smallest cell. In rev-vdW-DF2's tests of this slab with Cl, CO and an adatom, a finer k-mesh than the energies' moved an energy of adsorption by up to 0.03 eV (1.3%), a wider cell (where the site was the same) by 0.01 eV (0.4%), and more held layers by 0.01 eV (0.6%), where the percentages are of those energies' mean size. In rev-vdW-DF2 3.5% of the bulk crystal's phonon modes are imaginary, down to 125i cm⁻¹, so it may distort, though this slab didn't. By that functional's static energies this ending would take up more N wherever the film is stable, so a lone fragment here binds to a face that would probably be partly covered. Vibrations are taken on a rigid slab, so by the reduced mass the stretch of a bond to one of its N, other than H's, can be a quarter or more too low. The film is taken to be this form of the crystal, though it may grow in another, or be amorphous.", "method": "Plane-wave PAW DFT in our DFT code. rev-vdW-DF2 made the structures and vibrations, from starts that learned potentials proposed, and r²SCAN+rVV10, optB88-vdW and RPBE are single points on those structures. optB88-vdW is close kin to rev-vdW-DF2, so their agreement shows little, and RPBE has no dispersion, so it binds large fragments too weakly. A star marks what is adsorbed. Each fragment is alone in its cell on a clean face, where a film that grows is crowded and rough. Energies are electronic, with no zero-point energy unless they say so. The slab is Mo72N36, with its lowest 72 atoms held, in a cell of 1.08 nm² by 25 Å, with a dipole correction. Its k-mesh is 2×2 shifted for structures and 3×3 shifted for energies, which are extrapolated from a Gaussian smearing of 0.2 eV. Each energy had a search for lower electronic states. rev-vdW-DF2's also tested for a magnet, and the other methods have spin only where it found one. Wavenumbers are with the slab held still, so by the reduced mass the stretch of a bond to one of its atoms is too low, by up to about half where that atom is much the lighter. Reactants and products are each at their lowest found, and apart, from runs that aren't among those timed here. Atoms count as bonded within 1.22 times the sum of their covalent radii plus 0.1 Å, and hollows of different stacking aren't told apart.", "search": "The learned potential PET-MAD began 18 scans and 40 guesses with the bonds half made, and refined the lowest, which it also tried at 24 other places. Another learned potential climbed from 32 copies of the lowest tops. DFT tried 2 of the lowest paths, and a lower one may exist. Moves between sites and conformers are taken to be faster than the step. One calculator jumped between all these structures, which is the likely cause of any warning on its trajectory's energy.", "known_errors": ["Against 15 barriers of small molecules on Ru, Rh, Ir and NiAl, derived from measurements (three are those of functionals that match molecular beams, one of them RPBE), the mean absolute error was 0.41 eV (46% of the mean size) in rev-vdW-DF2, 0.50 (55%) in r²SCAN+rVV10, 0.35 (39%) in optB88-vdW and 0.16 (18%) in RPBE. On average rev-vdW-DF2 put the 7 from the gas 0.56 eV (77%) too low, the 5 splittings on the surface 0.29 eV (31%) too low and the 3 recombinations 0.28 eV (22%) too high. In rev-vdW-DF2, 29 differences between them of over 0.2 eV (0.87 on average) were 58% off, and 86% had the right sign. So rev-vdW-DF2 missed our pass mark (0.2 eV and 25%, with differences under 50% off and 85% right in sign). RPBE met it. Trends between faces are barely tested. No measured case had a halogen, a precursor or a large ligand, or was on Mo or a silicide.", "A random 162 steps were searched again on PET-MAD alone, about three times as hard and from another seed. In rev-vdW-DF2 its top was over 0.1 eV lower (about 14% of a typical barrier) in 24, and that much higher in 11. Only 10 of the lower ones were converged saddles that lead to the products, and those were at most 0.5 eV lower.", "As a test of the program alone, VASP made r²SCAN+rVV10 single points on the same structures for 1099 steps of smaller fragments without spin. Its barriers differed from our DFT code's by a mean 0.004 eV (0.6% of their mean size), and by at most 0.03."], "outcome": "The top is a saddle that was converged on DFT's forces, with a negative curvature along its mode. DFT relaxations from its two sides gave the structures before and after it. Those could stop at 0.05 eV/Å, so either may be a shelf and no true minimum.", "top_above_the_reactants_eV": {"rev-vdW-DF2": 0.76, "r²SCAN+rVV10": 0.8, "optB88-vdW": 0.74, "RPBE": 0.63, "range": "0.17 eV, 23% of their mean size (0.06 eV without RPBE)"}, "reaction_energy_eV": {"rev-vdW-DF2": -0.53, "r²SCAN+rVV10": -0.55, "optB88-vdW": -0.47, "RPBE": -0.52, "range": "0.08 eV, 15% of their mean size (0.08 eV without RPBE)", "signs": "agree"}, "rates": {"about": "By transition-state theory, at kT/h over the highest in free energy of the top and the two sides, with no tunnelling, diffusion or count of equivalent paths. Where two fragments meet, a constant is per site, and is to be multiplied by both coverages. The adsorbate's atoms vibrate harmonically on a rigid slab, with imaginary modes and those under 50 cm⁻¹ raised to that, which understates the entropy of what is loosely bound.", "°C": [200, 300, 400], "forward": {"rev-vdW-DF2_zero_point_change_to_the_top_eV": -0.01, "rev-vdW-DF2_prefactor_over_the_top_at_300_°C_per_s": "5.4e+12", "log10_rate_constant_per_s": {"rev-vdW-DF2": [4.7, 6.1, 7.1], "r²SCAN+rVV10": [4.3, 5.8, 6.8], "optB88-vdW": [4.9, 6.3, 7.3], "RPBE": [6.1, 7.2, 8.1], "range": [1.8, 1.4, 1.3], "range_without_RPBE": [0.6, 0.5, 0.5]}}, "backward": {"rev-vdW-DF2_zero_point_change_to_the_top_eV": 0.08, "rev-vdW-DF2_prefactor_over_the_top_at_300_°C_per_s": "6.2e+12", "log10_rate_constant_per_s": {"rev-vdW-DF2": [-1.9, 0.6, 2.5], "r²SCAN+rVV10": [-2.4, 0.2, 2.1], "optB88-vdW": [-1.1, 1.4, 3.1], "RPBE": [-0.4, 1.9, 3.6], "range": [2.0, 1.7, 1.5], "range_without_RPBE": [1.3, 1.2, 1.0]}}}, "in_rev-vdW-DF2": {"apart": {"CH2CH*": "C to 2 Mo (×2); H to 1 Mo", "CH2*": "C to 4 Mo; H to 1 Mo", "CH*": "C to 4 Mo"}, "along_the_path": {"before": {"eV_against_the_top_on_the_structures_mesh": -0.67, "parting_C1–C3_Å": 1.48, "bonded": "C to 4 Mo; H to 1 Mo; C to 1 Mo"}, "top": {"eV_against_the_top_on_the_structures_mesh": 0.0, "parting_C1–C3_Å": 2.1, "bonded": "C to 4 Mo; C to 1 Mo"}, "after": {"eV_against_the_top_on_the_structures_mesh": -1.14, "parting_C1–C3_Å": 4.01, "bonded": "C to 4 Mo (×2); H to 1 Mo"}}, "at_the_top": {"bonds_to_the_slab_Å": {"C1–Mo(s)": [2.22, 2.24, 2.24, 2.38], "C3–Mo(s)": [2.02]}, "own_bonds_Å": {"C1–H2": 1.12, "C3–H4": 1.1, "C3–H5": 1.1}, "bader_charge_e": -1.13, "bader_charges_e": {"C1": -0.88, "H2": 0.04, "C3": -0.34, "H4": 0.03, "H5": 0.03}, "work_function_eV": {"clean": 4.15, "with_it": 3.99}, "d_band_centre_of_the_bonded_atoms_when_clean_eV": -0.3, "largest_move_of_a_slab_atom_Å": 0.18, "wavenumbers_cm-1": "287i 203 275 388 466 580 590 643 725 803 881 1330 2812 2969 3063", "structure_Å": "C1 0.00 0.00 0.84; H2 -0.22 -0.21 1.91; C3 1.32 1.30 1.84; H4 1.94 0.62 2.44; H5 0.65 1.93 2.44; Mo(s) -1.49 -1.48 -0.29; Mo(s) 1.40 1.39 -0.18; Mo(s) -1.45 1.31 -0.25; Mo(s) 1.30 -1.47 -0.25"}}, "run_times": ["a search for a fragment's poses with the learned potential PET-MAD (113 atoms): 246 s on 16 vCPUs (AMD EPYC).", "a search for a step's saddles with the learned potential PET-MAD (113 atoms): 383 s on 16 vCPUs (AMD EPYC).", "rev-vdW-DF2 search for a saddle and its ends in our DFT code, with the learned potential PET-MAD choosing the steps (113 atoms): 1,107 s on 16 vCPUs (AMD EPYC).", "rev-vdW-DF2 relaxation of a slab in our DFT code (108 atoms): 56 s on 16 vCPUs (AMD EPYC).", "rev-vdW-DF2 single point on a slab in our DFT code, with a search for lower electronic states, 3 runs (108 to 113 atoms): 35 to 684 s each on 16 vCPUs (AMD EPYC, Intel Xeon).", "r²SCAN+rVV10 single point on a slab in our DFT code, with a search for lower electronic states, 2 runs (108 to 113 atoms): 197 to 332 s each on 16 vCPUs (AMD EPYC, Intel Xeon).", "optB88-vdW single point on a slab in our DFT code, with a search for lower electronic states, 2 runs (108 to 113 atoms): 80 to 247 s each on 16 vCPUs (AMD EPYC, Intel Xeon).", "RPBE single point on a slab in our DFT code, with a search for lower electronic states, 2 runs (108 to 113 atoms): 180 to 181 s each on 16 vCPUs (Intel Xeon).", "searches for saddles and their ends with a learned potential, and not DFT (113 atoms): 19 s on one shared H100.", "rev-vdW-DF2 force constants of an adsorbate by finite differences in our DFT code (113 atoms): 685 s on 16 vCPUs (AMD EPYC)."]}